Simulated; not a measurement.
{"formula": "ZrTiTe4", "space_group": "C2/m", "property": "optical response and colour of a metal", "method": {"name": "r²SCAN+rVV10", "program": "dft", "known_error": "In our tests on 21 metals, its reflectance near 633 nm missed the measured one by 4 percentage points in the median, but by 19 to 28 in copper, TiN and AuAl₂, and in an earlier test by 38 in VN."}, "notes": ["The spectrum is that of independent particles, without local fields or spin–orbit coupling. The free electrons' damping isn't calculated, but taken as 0.1 eV. The transitions between bands are smeared by 0.1 eV, and their lifetimes, which would smooth peaks and dips, are left out.", "A reflectance is a flat surface's at normal incidence, and the colour is that of its mirror reflection in daylight. They and ε are means over polarisations. The film is free-standing and has that mean ε, and the sunlight is AM1.5G. The sphere is far smaller than the wavelength, and a value for a range is a mean over photon energy. The dip is the lowest clear local minimum from 390 to 750 nm, and its place is only rough.", "Local fields would change ε most for light polarised perpendicular to its layers.", "The lowest plasmon is taken as the first energy at which ε₁ rises through zero with an ε₂ under 2, or under 5 if that zero is sharp. The strongest peak of energy loss can lie far higher. Over 8 eV ε₁ often grazes zero, so the plasmon can be many eV wide, and another zero could have counted. Its energy hasn't been tested against measurement."], "structure": {"cell": {"a": 14.926, "b": 3.884, "c": 6.754, "beta": 116.72}, "sites": [["Zr", "2a", 0, 0, 0], ["Ti", "2d", 0, 0.5, 0.5], ["Te", "4i", 0.1282, 0, 0.7842], ["Te", "4i", 0.3683, 0, 0.6917]], "relaxed_in": "r²SCAN+rVV10", "starting_structure": "a calculated one from the Alexandria database"}, "values": {"unscreened_plasma_energy_of_free_electrons_eV": 2.21, "least_unscreened_plasma_energy_over_polarisations_eV": 1.52, "polarisation_of_plasmon_and_onset": "in the direction in which the crystal conducts best", "lowest_plasmon_eV": 17.3, "interband_onset_eV": null, "reflectance_percent": {"450 nm": 34, "550 nm": 31, "633 nm": 37, "650 nm": 40}, "permittivity_at_633_nm": {"ε1": 2.4, "ε2": 7.2}, "dip_in_reflectance": {"wavelength_nm": 520, "reflectance_percent": 30}, "interband_ε2": {"0.5 eV": 5.5, "0.75 eV": 17, "1 eV": 23, "1.25 eV": 24, "1.5 eV": 18, "2 eV": 6.9, "3 eV": 10, "5 eV": 7.4}, "colour_CIELAB": {"L*": 63, "a*": 6, "b*": -3, "C*": 7}, "sunlight_absorbed_by_an_opaque_piece_percent": 57, "daylight_through_a_10_nm_film_percent": 51, "width_of_hyperbolic_range_eV": 0.02, "absorption_of_a_small_sphere_in_water_um2_per_um3": {"400 to 700 nm": 16, "700 to 1350 nm": 5.9}, "mean_interband_ε2_from_800_to_2500_nm": 19}, "ground_state": {"method": "r²SCAN+rVV10", "program": "dft", "energy_above_hull_meV_per_atom": 15, "magnetic_order": "none"}, "notes_on_the_results": {"notes": ["The free electrons' plasma energy is 2.21 eV (2.5 along c, 2.4 along b and 1.5 perpendicular to the bc plane). The plasmon is given for light polarised in the direction in which the crystal conducts best. That polarisation's ε₁ first rises through zero at 0.49 eV, but with an ε₂ of 9.4 that is too damped to count as a plasmon. The lowest zero that is sharp, or has little loss, is the plasmon at 17.30 eV.", "Up to 8 eV, the mean ε₂ of the transitions between bands has local peaks of 24 at 1.2 eV and 11 at 3.1 eV. For light polarised in the direction in which the crystal conducts best, the ε₂ of the transitions between bands is already over 1 at 0.3 eV, the lowest energy that is looked at, so no onset is given. A clear window, in which it stays under 1 just above the plasmon, is looked for only where the plasmon lies under 5 eV.", "At 633 nm, by axis, ε is −1.3 + 7.7i along b, −0.53 + 7.3i along c and 9.0 + 6.5i perpendicular to the bc plane. Depending on the polarisation, the reflectance runs from 31 to 42%, a contrast of 11 points.", "Between 0.5 and 5 eV, a small sphere of it in water absorbs with its most prominent peak at 1.95 eV, where its cross-section for each volume is 19 μm² per μm³ and ε is −1.4 + 7.8i for the polarisation that absorbs most. By 5 eV that cross-section has risen further, to 64. The sphere's plasmon needs ε₁ near −3.5 and a small ε₂.", "From 4.32 eV to 6.55 eV, ε₁ is negative for one polarisation and positive for another, and that is the widest of several such stretches. But to count as hyperbolic it has to be larger in size than ε₂ in both, and no such range is 0.05 eV wide. Within that stretch it comes nearest at 5.79 eV, where ε is −0.48 + 4.3i along b and 0.59 + 5.6i nearly perpendicular to the bc plane."]}, "run_times": {"this_property": ["r²SCAN+rVV10 single point with independent-particle optics (6 atoms, 384 k-points, 103 bands, k·p interpolation between the k-points): 1.9 min on 4 vCPUs (AMD EPYC)."]}}